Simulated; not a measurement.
{"formula": "Sr7Hf(BO3)6", "space_group": "R-3", "property": "point defect", "of": {"defect": "Si on B's site"}, "method": {"name": "HSE06 supercell at one k-point, with the atoms held where r²SCAN left them after a search in PBEsol, and corrected for its size", "program": "VASP 6.6.1, with our DFT code for the band gap and the permittivities, and pydefect 0.10.1 for the correction"}, "notes": ["Charges from +1 to −1 were calculated, in a supercell of 64 atoms whose images lie 9.6 Å apart. There, at one mean-value k-point, away from Γ, VASP relaxed eleven defect structures with PBEsol, and then, with r²SCAN, the best at each charge that the defect held. A relaxation stops, often at its first step in the second functional, once it is predicted to gain under 4 meV more in the first or 8 meV in the second, and that gain is counted. One that runs out of steps may have up to 50 meV left. The size correction (after Kumagai and Oba) uses a static permittivity of 10.5 to 11.1 by axis.", "VASP then ran HSE06 on three of the defect's structures and on the perfect cell, with the atoms held. Those are the states that were stable in r²SCAN or might become so, and the hybrid hasn't tested any other charge. The valence-band top is the perfect cell's highest level, moved by r²SCAN's step from its k-point to the true top, and the gap of 6.1 eV is HSE06's by our DFT code. These values leave out spin–orbit coupling, which hardly changes the ground state's gap.", "Only the nearest neighbours are listed, so longer bonds may be left out.", "The remaining notes are on the crystal's structure and ground state.", "The gap in r²SCAN is typically 20 to 30% too narrow, by our tests."], "caution": "Some of these results are doubtful; see the notes after them.", "values": {"host_band_gap_eV": 6.12, "stable_charges": [1, -1], "transition_levels": [{"charges": "+1/-1", "above_valence_band_eV": 4.61, "below_conduction_band_eV": 1.52}]}, "structure": {"cell": {"a": 12.497, "c": 9.413}, "sites": [["Sr", "3a", 0, 0, 0], ["Sr", "18f", 0.0406, 0.4628, 0.316], ["Hf", "3b", 0, 0, 0.5], ["B", "18f", 0.0553, 0.1988, 0.2429], ["O", "18f", 0.0067, 0.7428, 0.7992], ["O", "18f", 0.0399, 0.1561, 0.3844], ["O", "18f", 0.0475, 0.8669, 0.1581]], "relaxed_in": "r²SCAN", "starting_structure": "a calculated one from the Materials Cloud three-dimensional crystals database, as copied in the data set Massive Atomic Diversity"}, "ground_state": {"method": "r²SCAN", "program": "our DFT code", "energy_above_hull_meV_per_atom": 0, "magnetic_order": "none"}, "notes_on_the_results": {"notes": ["As the Fermi level rises through the gap, the defect's charge goes from +1 to −1. (+1/−1) lies 4.61 eV above the valence-band top and 1.52 eV below the conduction-band bottom. It takes more than one electron at once (negative U), and there the charge 0 lies 0.54 eV higher.", "Counting from the valence-band top, the study from r²SCAN's energies, in the same gap, has (+1/−1) at 4.59 eV.", "At a charge of +1, it has 4 O at 1.60 to 1.72 Å, where B had 3 O at 1.36 to 1.41 Å, and lies 0.5 Å off the site, and 2 O atoms have moved 0.8 to 0.9 Å towards the defect's site. At a charge of −1, it has 3 O at 1.64 to 1.69 Å, where B had 3 O at 1.36 to 1.41 Å, and lies 0.5 Å off the site.", "HSE06 often makes so wide a gap too narrow, by a few tenths of an eV or, in the widest, by over 2 eV, so levels may lie further from one edge or both than is given, and one just inside the true gap may be missed."], "on_the_method": {"known_error": "Twenty donors' levels were 0.13 eV from measured ones on average, but the eight deeper than 0.1 eV were 0.3 off and the worst 1.2."}}, "run_times": {"this_property": ["Our DFT code, HSE06 single point with band energies (32 atoms, 3×3×3 k-mesh, bands at 1 k-point): 1.9 min on 16 vCPUs (AMD EPYC).", "Our DFT code, r²SCAN single point with band energies (32 atoms, 54 k-points, bands at 4 k-points): 10 s on 16 vCPUs (AMD EPYC).", "Our DFT code, r²SCAN DFPT Γ-point phonons, permittivity and Born charges with their ground state (32 atoms, 3×3×3 k-mesh, further k-points of its own for the field's response): 76 s on 16 vCPUs (AMD EPYC).", "pydefect, finite-size charge corrections, 12 runs: 3 s each on 4 vCPUs (AMD EPYC), summing to 36 s.", "Its runs, timed or not, include those on the perfect crystal, and the semilocal search for the defect's structures."]}}